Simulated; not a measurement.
{"formula": "Zr2SeS2", "space_group": "C2/m", "property": "orbital make-up of the electronic states", "method": {"name": "r²SCAN, with Löwdin's projections of the states", "program": "our DFT code", "known_error": "In our tests on 61 crystals, our DFT code and VASP agreed within 0.05 eV on a centre and 1 point on a share nine times in ten, but another choice of orbitals often changes a share by 10 to 60% of itself, and typically moves a centre by 0.1 eV, or by 0.3 for an early metal's d and 0.7 for a metal's p."}, "notes": ["Our DFT code projects the states on free atoms' orbitals, made orthogonal by Löwdin's method, and our own script averages over energy, so counts and shares are approximate.", "A shell's centre is the mean energy of the middle 80% of its filled states, over all its element's atoms, and its marks are the means around their 10% and 90% points. Its count includes its share of the bonds, so a formally empty shell has one too.", "Energies are from the Fermi level, and states are counted down to −17 eV. A shell may have gaps between its marks, so its centre is a mean and needn't be a level. Weight in a distant band can pull a mark far out, and the centre too.", "Densities of states are of both spins, and are converged to about 5%, except beside narrow peaks and in dips. Those at the Fermi level are averaged over about 0.1 eV, so beside a steep edge they take in its tail.", "The rest of the states lies in shells that aren't named, such as most elements' outer s, or in no orbital, as between the atoms. Most metals' empty p shells aren't projected on, so their neighbours' counts and shares take in part of that weight.", "These states are calculated without spin–orbit coupling, which would split Se 4p."], "values": {"filled_shells": {"Zr 4d": {"electrons_per_atom": 2.9, "centre_eV": null, "lower_mark_eV": null, "upper_mark_eV": -0.3}, "Se 4p": {"electrons_per_atom": 4.5, "centre_eV": -4.04, "lower_mark_eV": -5.8, "upper_mark_eV": -2.6}, "S 3p": {"electrons_per_atom": 4.6, "centre_eV": -4.58, "lower_mark_eV": -6.0, "upper_mark_eV": -3.0}}, "states_at_the_fermi_level_per_eV_per_atom": 0.47, "mean_states_per_eV_per_atom_in_ranges_from_the_fermi_level": {"−1.5 to 0 eV": 0.27, "−0.3 to 0 eV": 0.47, "0 to 0.3 eV": 0.44, "0 to 1.5 eV": 0.55}, "shares_at_the_fermi_level_percent": {"Zr 4d": 81, "S 3p": 10, "Se 4p": 5, "the rest": 5}, "states_at_the_fermi_level_per_eV_per_atom_of_its_element": {"Zr 4d": 0.95, "Se 4p": 0.11, "S 3p": 0.12}}, "structure": {"cell": {"a": 6.44, "b": 10.974, "c": 6.521, "beta": 111.01}, "sites": [["Zr", "2a", 0, 0, 0], ["Zr", "2d", 0, 0.5, 0.5], ["Zr", "4g", 0, 0.32, 0], ["Se", "4i", 0.2351, 0, 0.7379], ["S", "8j", 0.2406, 0.3328, 0.7466]], "relaxed_in": "r²SCAN", "starting_structure": "a calculated one, made by putting other elements into a structure from the Materials Project or the Crystallography Open Database and relaxing it with the learned potential PET-OMat"}, "ground_state": {"method": "r²SCAN", "program": "our DFT code", "energy_above_hull_meV_per_atom": 11, "magnetic_order": "none"}, "notes_on_the_results": {"notes": ["Part of Zr 4d lies far down, among the s bands, which pull its lower mark down to −9.9 eV, and can pull its centre too, which comes out at −3.75 eV, so neither is given as a value.", "Within 1.5 eV of the Fermi level the density of states, per eV and atom and averaged over about 0.1 eV, is highest (0.91) at the upper end of that range. Within 1.5 eV of the Fermi level it is lowest (0.031) at the lower end of that range."]}, "run_times": {"this_property": ["Our DFT code, r²SCAN single point with density of states (10 atoms, 294 k-points, 1,859-point k-mesh for the density of states): 42 s on 16 vCPUs (AMD EPYC)."]}}